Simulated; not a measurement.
{"formula": "EuCuSF", "space_group": "P4/nmm", "property": "Bader charges", "method": {"name": "r²SCAN, with Bader's analysis of the density", "program": "our DFT code", "known_error": "In our tests on over 100 crystals, our DFT code's and VASP's mean charges of an element differed by 0.01 e in the median, and by about 0.3 e at most, in perchlorates, where our DFT code's match a calculation with all the electrons."}, "notes": ["A Bader charge is not an oxidation state: in a salt it's usually smaller, and in an alloy it also counts how the atoms share the space.", "Our own script averages the atoms' charges, and gives any maximum of the density on a bond between two like atoms of a non-metal or metalloid to those atoms.", "The remaining notes are on the crystal's structure and ground state.", "r²SCAN can make the volume of a compound of divalent Eu 5% too small.", "r²SCAN puts europium's filled 4f states too high, so the real gap may be much wider than r²SCAN's.", "r²SCAN can choose the wrong magnetic order, or give one to a crystal that really has none."], "caution": "The crystal's structure or ground state is in some doubt; see the notes after the results.", "values": {"mean_charges_e": {"Eu": 1.59, "Cu": 0.41, "S": -1.16, "F": -0.84}, "mean_basin_volumes_Å3": {"Eu": 17.8, "Cu": 12.3, "S": 22.6, "F": 12.7}}, "structure": {"origin_choice": 2, "cell": {"a": 3.897, "c": 8.602}, "sites": [["Eu", "2c", 0.25, 0.25, 0.3249], ["Cu", "2a", 0.75, 0.25, 0], ["S", "2c", 0.25, 0.25, 0.8359], ["F", "2b", 0.75, 0.25, 0.5]], "relaxed_in": "r²SCAN", "starting_structure": "a calculated one from the Materials Project"}, "ground_state": {"method": "r²SCAN", "program": "our DFT code", "energy_above_hull_meV_per_atom": 61, "magnetic_order": "ferromagnetic", "kind_of_order_is_decided_in_this_method": false}, "notes_on_the_results": {"notes": ["The remaining notes are on the crystal's structure and ground state.", "Going by its formulas, the lowest mixture of competing phases holds more trivalent Eu than the crystal does. r²SCAN binds that ion too weakly, and so puts the crystal too low against that mixture.", "The magnetic order is undecided, since the lowest states are too close to rank with confidence.", "The gap depends on the order: in r²SCAN and on the same k-points, another state, with opposed spins and no net moment, has a gap that is 0.15 eV wider."]}, "run_times": {"this_property": ["Our DFT code, r²SCAN single point with Bader charges (8 atoms, 392 k-points, spin-polarised): 33 s on 4 vCPUs (AMD EPYC)."]}}